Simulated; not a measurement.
{"formula": "La2Mn2O3Se2", "space_group": "I4/mmm", "property": "shifts of the vibrations at Γ with pressure", "method": {"name": "harmonic modes at Γ, from force constants by displacements in r²SCAN, in cells with 2% less and more volume, with the shape and atoms relaxed, in the same magnetic order", "program": "The DFT code, with our own scripts for the modes and their slopes", "known_error": "We haven't tested a magnet's slopes against measurement, but in 14 insulators without moments, half of 62 measured slopes, all under 10 cm⁻¹ per GPa, were met within 0.4."}, "notes": ["A Grüneisen parameter is −d ln ν/d ln V, and a slope is that times the frequency over the bulk modulus, both at zero pressure and 0 K.", "In our tests, two codes' Grüneisen parameters differed by up to 0.15 for lines above 170 cm⁻¹, and mostly by up to 0.4 for those from 90 to 150, and none under 90 was compared. For a line near 90 cm⁻¹ that pressure softens fast, they were −5.9 and −4.4.", "Polar modes are taken at their transverse frequencies.", "The remaining notes are on the crystal's structure and ground state.", "r²SCAN can choose the wrong magnetic order, or give one to a crystal that really has none."], "caution": "The crystal's structure or ground state is in some doubt; see the notes after the results.", "structure": {"cell": {"a": 4.11, "c": 19.154}, "sites": [["La", "4e", 0, 0, 0.1867], ["Mn", "4c", 0, 0.5, 0], ["O", "2a", 0, 0, 0], ["O", "4d", 0, 0.5, 0.25], ["Se", "4e", 0, 0, 0.401]], "relaxed_in": "r²SCAN", "starting_structure": "a calculated one from the Materials Project"}, "values": {"highest_mode_slope_cm-1_per_GPa": 2.9, "highest_mode_gruneisen_parameter": 0.49, "least_gruneisen_parameter_of_modes_from_50_cm-1": -1.17, "modes": [{"frequency_cm-1": 60, "symmetry": "A2u", "allowed_in": "infrared", "gruneisen_parameter": 0.7, "slope_cm-1_per_GPa": 0.5, "kinetic_energy_and_motion": "La 43%, Se 21%, O 21%"}, {"frequency_cm-1": 64, "symmetry": "Eu", "allowed_in": "infrared", "gruneisen_parameter": 3.6, "slope_cm-1_per_GPa": 2.9, "kinetic_energy_and_motion": "Mn 47%, La 39%"}, {"frequency_cm-1": 66, "symmetry": "B2u", "allowed_in": "neither Raman nor infrared", "gruneisen_parameter": 5.5, "slope_cm-1_per_GPa": 4.7, "kinetic_energy_and_motion": "Mn 100%"}, {"frequency_cm-1": 102, "symmetry": "Eg", "allowed_in": "Raman", "gruneisen_parameter": 1.8, "slope_cm-1_per_GPa": 2.3, "kinetic_energy_and_motion": "Se 81%, La 19%"}, {"frequency_cm-1": 113, "symmetry": "Eu", "allowed_in": "infrared", "gruneisen_parameter": 3.0, "slope_cm-1_per_GPa": 4.3, "kinetic_energy_and_motion": "Se 63%, Mn 31%"}, {"frequency_cm-1": 124, "symmetry": "Eg", "allowed_in": "Raman", "gruneisen_parameter": 2.0, "slope_cm-1_per_GPa": 3.2, "kinetic_energy_and_motion": "La 81%, Se 19%"}, {"frequency_cm-1": 155, "symmetry": "A2u", "allowed_in": "infrared", "gruneisen_parameter": 2.1, "slope_cm-1_per_GPa": 4.2, "kinetic_energy_and_motion": "Se 49%, Mn 38%"}, {"frequency_cm-1": 160, "symmetry": "A1g", "allowed_in": "Raman", "gruneisen_parameter": 1.2, "slope_cm-1_per_GPa": 2.6, "kinetic_energy_and_motion": "Se 77%, La 23%"}, {"frequency_cm-1": 175, "symmetry": "Eu", "allowed_in": "infrared", "gruneisen_parameter": 0.22, "slope_cm-1_per_GPa": 0.5, "kinetic_energy_and_motion": "Mn 91%"}, {"frequency_cm-1": 196, "symmetry": "A1g", "allowed_in": "Raman", "gruneisen_parameter": 0.67, "slope_cm-1_per_GPa": 1.7, "kinetic_energy_and_motion": "La 77%, Se 23%"}, {"frequency_cm-1": 229, "symmetry": "A2u", "allowed_in": "infrared", "gruneisen_parameter": -1.17, "slope_cm-1_per_GPa": -3.5, "kinetic_energy_and_motion": "O 70%, Mn 27%"}, {"frequency_cm-1": 294, "symmetry": "Eu", "allowed_in": "infrared", "gruneisen_parameter": 1.24, "slope_cm-1_per_GPa": 4.7, "kinetic_energy_and_motion": "O 91%"}, {"frequency_cm-1": 306, "symmetry": "B1g", "allowed_in": "Raman", "gruneisen_parameter": 0.92, "slope_cm-1_per_GPa": 3.6, "kinetic_energy_and_motion": "O 100%"}, {"frequency_cm-1": 420, "symmetry": "Eg", "allowed_in": "Raman", "gruneisen_parameter": 0.7, "slope_cm-1_per_GPa": 3.8, "kinetic_energy_and_motion": "O 100%"}, {"frequency_cm-1": 443, "symmetry": "Eu", "allowed_in": "infrared", "gruneisen_parameter": 1.36, "slope_cm-1_per_GPa": 7.8, "kinetic_energy_and_motion": "O 86%; stretches Mn–O"}, {"frequency_cm-1": 456, "symmetry": "A2u", "allowed_in": "infrared", "gruneisen_parameter": 0.49, "slope_cm-1_per_GPa": 2.9, "kinetic_energy_and_motion": "O 89%"}], "bulk_modulus_GPa": 77, "percent_change_of_axes_for_1_percent_of_volume": {"a": 0.18, "c": 0.64}}, "ground_state": {"method": "r²SCAN", "program": "dft", "energy_above_hull_meV_per_atom": 0, "magnetic_order": "antiferromagnetic"}, "notes_on_the_results": {"notes": ["A separate calculation of its harmonic spectrum, by frozen waves, found no imaginary mode at its own wavevectors.", "The remaining notes are on the crystal's structure and ground state.", "Without a U, the gap in r²SCAN of a compound with moments on an open d shell can be several times too narrow."]}, "run_times": {"this_property": ["r²SCAN relaxation in a fixed cell, 5 runs (9 atoms, 243 k-points, spin-polarised): from 10 s (2 steps) to 16 s (4 steps) on 16 vCPUs (AMD EPYC), summing to 64 s.", "r²SCAN finite-difference Γ-point phonons with their ground state, 3 runs (9 atoms, 100 k-points, spin-polarised): 81 s to 1.8 min each on 16 vCPUs (AMD EPYC), summing to 4.5 min.", "Together these used 89 vCPU-minutes."]}}